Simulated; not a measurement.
{"formula": "NiMn2Fe3(PO4)6", "space_group": "P1", "property": "orbital make-up of the electronic states", "method": {"name": "r²SCAN+U (U = 2.4 eV on Ni, 1.7 eV on Mn and 2.5 eV on Fe), with Löwdin's projections of the states", "program": "our DFT code", "known_error": "In our tests on eleven compounds of Cr to Ni, VASP's U, which acts on other orbitals than our DFT code's, gave the d states 1 to 9 points more of the valence edge, in one made the lowest empty state another band's, and moved the d states' centre up by up to 0.4 eV and the anion's p down by up to 0.6 in the five where those were compared, while another choice of orbitals often changes a share by 10 to 60% of itself."}, "notes": ["Our DFT code projects the states on free atoms' orbitals, made orthogonal by Löwdin's method, and our own script averages over energy, so counts and shares are approximate.", "A shell's centre is the mean energy of the middle 80% of its filled states, over all its element's atoms, and its marks are the means around their 10% and 90% points. Its count includes its share of the bonds, so a formally empty shell has one too.", "What a shell has below the lowest energy that is counted, as in the 2s bands of N, O and F, is left out, so its count can be short.", "Energies are from the valence-band top, and states are counted down to −12 eV. A shell may have gaps between its marks, so its centre is a mean and needn't be a level. Weight in a distant band can pull a mark far out, and the centre too.", "The U lowers the filled states of the shell that it acts on and raises the empty ones, so these figures depend on its size.", "The shares of the highest filled and the lowest empty state are means over any states that are degenerate with them. Those within 0.3 eV can differ, since a flatter band nearby can outweigh that state.", "The rest of the states lies in shells that aren't named, such as most elements' outer s, or in no orbital, as between the atoms. Most metals' empty p shells aren't projected on, so their neighbours' counts and shares take in part of that weight.", "The remaining notes are on the crystal's structure and ground state.", "In our tests on oxides, the gap in r²SCAN with a U missed measured ones by 0.5 eV on average, and was about as often too wide as too narrow.", "r²SCAN+U can choose the wrong magnetic order, or give one to a crystal that really has none.", "With a U, an order of the d orbitals can distort a crystal far more than it really does."], "caution": "The crystal's structure or ground state is in some doubt; see the notes after the results.", "structure": {"cell": {"a": 8.217, "b": 8.224, "c": 8.528, "alpha": 93.11, "beta": 117.65, "gamma": 117.28}, "sites": [["Ni", "1a", 0, 0, 0], ["Mn", "1a", 0.7022, 0.6315, 0.3414], ["Mn", "1a", 0.7028, 0.1354, 0.8425], ["Fe", "1a", 0.0016, 0.4916, 0.5011], ["Fe", "1a", 0.4063, 0.7756, 0.1889], ["Fe", "1a", 0.4075, 0.2761, 0.6875], ["P", "1a", 0.1812, 0.3801, 0.8803], ["P", "1a", 0.2194, 0.8893, 0.8077], ["P", "1a", 0.493, 0.1924, 0.3777], ["P", "1a", 0.5017, 0.6819, 0.5951], ["P", "1a", 0.9082, 0.5919, 0.093], ["P", "1a", 0.9186, 0.0723, 0.3084], ["O", "1a", 0.0006, 0.2244, 0.9054], ["O", "1a", 0.0408, 0.7388, 0.6074], ["O", "1a", 0.0614, 0.4513, 0.7365], ["O", "1a", 0.0954, 0.9562, 0.8502], ["O", "1a", 0.1316, 0.0961, 0.4509], ["O", "1a", 0.1335, 0.6305, 0.1673], ["O", "1a", 0.2731, 0.6352, 0.5207], ["O", "1a", 0.2757, 0.2963, 0.8125], ["O", "1a", 0.2858, 0.1762, 0.2329], ["O", "1a", 0.3338, 0.8176, 0.9528], ["O", "1a", 0.3724, 0.5333, 0.0757], ["O", "1a", 0.4078, 0.0513, 0.7932], ["O", "1a", 0.516, 0.0328, 0.316], ["O", "1a", 0.5333, 0.5281, 0.6668], ["O", "1a", 0.5356, 0.1958, 0.5749], ["O", "1a", 0.548, 0.6935, 0.436], ["O", "1a", 0.6654, 0.8854, 0.753], ["O", "1a", 0.6806, 0.4006, 0.4104], ["O", "1a", 0.7342, 0.8687, 0.2813], ["O", "1a", 0.7402, 0.3874, 0.932], ["O", "1a", 0.8578, 0.571, 0.2506], ["O", "1a", 0.877, 0.0704, 0.1109], ["O", "1a", 0.8768, 0.746, 0.0262], ["O", "1a", 0.8997, 0.2364, 0.3677]], "relaxed_in": "r²SCAN+U (U = 2.4 eV on Ni, 1.7 eV on Mn and 2.5 eV on Fe)", "starting_structure": "a calculated one from the Alexandria database"}, "values": {"filled_shells": {"Ni 3d": {"electrons_per_atom": 8.0, "centre_eV": -3.08, "lower_mark_eV": -5.8, "upper_mark_eV": -0.9}, "Mn 3d": {"electrons_per_atom": 4.9, "centre_eV": -3.83, "lower_mark_eV": -6.2, "upper_mark_eV": -1.5}, "Fe 3d": {"electrons_per_atom": 5.6, "centre_eV": -5.78, "lower_mark_eV": -7.9, "upper_mark_eV": -1.9}, "P 3p": {"electrons_per_atom": 1.0, "centre_eV": -5.3, "lower_mark_eV": -7.3, "upper_mark_eV": -2.4}, "O 2p": {"electrons_per_atom": 5.1, "centre_eV": -3.15, "lower_mark_eV": -7.1, "upper_mark_eV": -0.6}}, "shares_within_0.3_eV_of_the_valence_band_top_percent": {"O 2p": 87, "Ni 3d": 4, "Fe 3d": 3, "Mn 3d": 3, "the rest": 2}, "shares_within_0.3_eV_of_the_conduction_band_bottom_percent": {"O 2p": 67, "Ni 3d": 24, "Mn 3d": 3, "Fe 3d": 2, "P 3p": 1, "the rest": 4}, "shares_of_the_highest_filled_state_percent": {"O 2p": 86, "Fe 3d": 5, "Mn 3d": 5, "Ni 3d": 2, "the rest": 2}, "shares_of_the_lowest_empty_state_percent": {"O 2p": 65, "Ni 3d": 25, "Mn 3d": 3, "P 3p": 1, "Fe 3d": 1, "the rest": 5}, "other_spins_edge_below_the_valence_band_top_eV": 0.18, "other_spins_edge_above_the_conduction_band_bottom_eV": 2.32, "top_and_bottom_have_opposite_spins": false}, "ground_state": {"method": "r²SCAN+U", "program": "our DFT code", "energy_above_hull_meV_per_atom": 80, "magnetic_order": "ferrimagnetic", "kind_of_order_is_decided_in_this_method": false}, "notes_on_the_results": {"notes": ["The remaining notes are on the crystal's structure and ground state.", "The crystal's relaxation began in space group R3 with 36 atoms in the primitive cell, and didn't keep that symmetry.", "The electrons with a U may settle in several states, and this is the lowest that a search found in this cell."]}, "run_times": {"this_property": ["Our DFT code, r²SCAN+U single point with density of states (72 atoms, 48 k-points, 245-point k-mesh for the density of states, spin-polarised): 54 min on 16 vCPUs (AMD EPYC)."]}}